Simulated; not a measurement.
{"formula": "NiRhAs", "space_group": "P4/nmm", "property": "optical response and colour of a metal", "method": {"name": "r²SCAN", "program": "dft", "known_error": "In our tests on 21 metals, its reflectance near 633 nm missed the measured one by 4 percentage points in the median, but by 19 to 28 in copper, TiN and AuAl₂, and in an earlier test by 38 in VN."}, "notes": ["The spectrum is that of independent particles, without local fields or spin–orbit coupling. The free electrons' damping isn't calculated, but taken as 0.1 eV. The transitions between bands are smeared by 0.1 eV, and their lifetimes, which would smooth peaks and dips, are left out.", "A reflectance is a flat surface's at normal incidence, and the colour is that of its mirror reflection in daylight. They and ε are means over polarisations. The film is free-standing and has that mean ε, and the sunlight is AM1.5G. The sphere is far smaller than the wavelength, and a value for a range is a mean over photon energy. The dip is the lowest clear local minimum from 390 to 750 nm, and its place is only rough.", "The lowest plasmon is taken as the first energy at which ε₁ rises through zero with an ε₂ under 2, or under 5 if that zero is sharp. The strongest peak of energy loss can lie far higher. Over 8 eV ε₁ often grazes zero, so the plasmon can be many eV wide, and another zero could have counted. Its energy hasn't been tested against measurement."], "values": {"unscreened_plasma_energy_of_free_electrons_eV": 3.31, "least_unscreened_plasma_energy_over_polarisations_eV": 2.89, "polarisation_of_plasmon_and_onset": "across c", "lowest_plasmon_eV": 19.74, "interband_onset_eV": null, "reflectance_percent": {"450 nm": 54, "550 nm": 50, "633 nm": 54, "650 nm": 54}, "permittivity_at_633_nm": {"ε1": 4.3, "ε2": 23}, "dip_in_reflectance": {"wavelength_nm": 510, "reflectance_percent": 49}, "interband_ε2": {"0.5 eV": 15, "0.75 eV": 22, "1 eV": 26, "1.25 eV": 31, "1.5 eV": 27, "2 eV": 22, "3 eV": 16, "5 eV": 7.4}, "colour_CIELAB": {"L*": 77, "a*": 4, "b*": -2, "C*": 4}, "sunlight_absorbed_by_an_opaque_piece_percent": 47, "daylight_through_a_10_nm_film_percent": 23, "width_of_hyperbolic_range_eV": 0.0, "absorption_of_a_small_sphere_in_water_um2_per_um3": {"400 to 700 nm": 12, "700 to 1350 nm": 3.9}, "mean_interband_ε2_from_800_to_2500_nm": 26}, "structure": {"origin_choice": 2, "cell": {"a": 3.586, "c": 6.105}, "sites": [["Ni", "2a", 0.75, 0.25, 0], ["Rh", "2c", 0.25, 0.25, 0.3617], ["As", "2c", 0.25, 0.25, 0.7493]], "relaxed_in": "r²SCAN", "starting_structure": "a measured one from the Crystallography Open Database"}, "ground_state": {"method": "r²SCAN", "program": "dft", "energy_above_hull_meV_per_atom": 0, "magnetic_order": "none"}, "notes_on_the_results": {"notes": ["The free electrons' plasma energy is 3.31 eV (3.5 across c and 2.9 along c). The plasmon is given for light polarised across c, where the crystal conducts best. That polarisation's ε₁ first rises through zero at 0.65 eV, but with an ε₂ of 20 that is too damped to count as a plasmon. The lowest zero that is sharp, or has little loss, is the plasmon at 19.74 eV.", "Up to 8 eV, the mean ε₂ of the transitions between bands has local peaks of 32 at 1.3 eV and 9.6 at 6.4 eV. For light polarised across c, the ε₂ of the transitions between bands is already over 1 at 0.3 eV, the lowest energy that is looked at, so no onset is given. A clear window, in which it stays under 1 just above the plasmon, is looked for only where the plasmon lies under 5 eV.", "At 633 nm, by axis, ε is 8.3 + 23i across c and −3.6 + 22i along c. Depending on the polarisation, it reflects 52% across c and 59% along c, a contrast of 7 points.", "The absorption of a small sphere of it in water has no strong, clear peak between 0.5 and 5 eV, but rises to 52 μm² per μm³ by 5 eV. The sphere's plasmon needs ε₁ near −3.5 and a small ε₂.", "From 1.44 eV to 2.42 eV, ε₁ is negative for one polarisation and positive for another, and that is the widest of several such stretches. But to count as hyperbolic it has to be larger in size than ε₂ in both, and no such range is 0.05 eV wide. Within that stretch it comes nearest at 1.92 eV, where ε is 9.3 + 23i across c and −3.8 + 23i along c."]}, "run_times": {"this_property": ["r²SCAN single point with independent-particle optics (6 atoms, 720 k-points, 46 empty bands): 33 min on 4 vCPUs (AMD EPYC)."]}}